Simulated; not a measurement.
{"formula": "HfTiZn2", "space_group": "P4/mmm", "property": "orbital make-up of the electronic states", "method": {"name": "r²SCAN, with Löwdin's projections of the states", "program": "our DFT code", "known_error": "In our tests on 61 crystals, our DFT code and VASP agreed within 0.05 eV on a centre and 1 point on a share nine times in ten, but another choice of orbitals often changes a share by 10 to 60% of itself, and typically moves a centre by 0.1 eV, or by 0.3 for an early metal's d and 0.7 for a metal's p."}, "notes": ["Our DFT code projects the states on free atoms' orbitals, made orthogonal by Löwdin's method, and our own script averages over energy, so counts and shares are approximate.", "A shell's centre is the mean energy of the middle 80% of its filled states, over all its element's atoms, and its marks are the means around their 10% and 90% points. Its count includes its share of the bonds, so a formally empty shell has one too.", "In our tests against measurement (in arXiv:1505.05245 and arXiv:2007.11150), r²SCAN put the d states of Zn and Cd 1.6 to 3.2 eV too high.", "Energies are from the Fermi level, and states are counted down to −17 eV. A shell may have gaps between its marks, so its centre is a mean and needn't be a level. Weight in a distant band can pull a mark far out, and the centre too.", "Densities of states are of both spins, and are converged to about 5%, except beside narrow peaks and in dips. Those at the Fermi level are averaged over about 0.1 eV, so beside a steep edge they take in its tail.", "The rest of the states lies in shells that aren't named, such as most elements' outer s, or in no orbital, as between the atoms. Most metals' empty p shells aren't projected on, so their neighbours' counts and shares take in part of that weight.", "These states are calculated without spin–orbit coupling, which would split Hf 5d."], "values": {"filled_shells": {"Hf 5d": {"electrons_per_atom": 3.6, "centre_eV": -1.92, "lower_mark_eV": -5.4, "upper_mark_eV": -0.4}, "Ti 3d": {"electrons_per_atom": 3.2, "centre_eV": -1.42, "lower_mark_eV": -4.6, "upper_mark_eV": -0.3}, "Zn 3d": {"electrons_per_atom": 9.9, "centre_eV": -7.37, "lower_mark_eV": -7.6, "upper_mark_eV": -7.1}}, "states_at_the_fermi_level_per_eV_per_atom": 0.24, "mean_states_per_eV_per_atom_in_ranges_from_the_fermi_level": {"−1.5 to 0 eV": 0.76, "−0.3 to 0 eV": 0.49, "0 to 0.3 eV": 0.26, "0 to 1.5 eV": 0.82}, "shares_at_the_fermi_level_percent": {"Ti 3d": 49, "Hf 5d": 36, "Zn 3d": 1, "the rest": 14}, "states_at_the_fermi_level_per_eV_per_atom_of_its_element": {"Hf 5d": 0.34, "Ti 3d": 0.47, "Zn 3d": 0.007}}, "structure": {"cell": {"a": 3.202, "c": 6.401}, "sites": [["Hf", "1a", 0, 0, 0], ["Ti", "1b", 0, 0, 0.5], ["Zn", "2h", 0.5, 0.5, 0.2687]], "relaxed_in": "r²SCAN", "starting_structure": "a calculated one from the Alexandria database"}, "ground_state": {"method": "r²SCAN", "program": "our DFT code", "energy_above_hull_meV_per_atom": 24, "magnetic_order": "none"}, "notes_on_the_results": {"notes": ["Within 1.5 eV of the Fermi level the density of states, per eV and atom and averaged over about 0.1 eV, is highest (1.37) at −0.65 eV. It stays above half of that from −0.93 to −0.23 eV. Within 1.5 eV of the Fermi level it is lowest (0.17) at +0.10 eV."]}, "run_times": {"this_property": ["Our DFT code, r²SCAN single point with density of states (4 atoms, 726 k-points, 4,000-point k-mesh for the density of states): 22 s on 4 vCPUs (AMD EPYC)."]}}